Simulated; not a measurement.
{"material": "amorphous SiO₂/largely crystalline HfO₂ with an oxide layer of 50% Ce and 50% Ge", "family": "dipole layers between amorphous silica and largely crystalline hafnia", "design": {"dopant": "Ge", "codopant": "Ce", "share": 50}, "added_cations_1e14_per_cm2": {"Ce": 3.63, "Ge": 3.63}, "method": "Learned potentials made this structure. NEP89 quenched the two films, and PET-MAD relaxed them, and then, with every mass set to 25 u, melted the middle of the stack at 5000 K, held it at 3200 K for 4.5 ps, cooled it to 1400 K in 9 ps and then to 100 K, and relaxed it. r²SCAN at 500 eV (PAW, Γ point, dipole correction) then relaxed it for up to 12 steps, towards 0.12 eV/Å. Atoms tagged 0 stayed where the potentials put them, and those tagged 2 moved as one body. The undoped stacks' and crystalline oxides' values were calculated beforehand in the DFT code, with the same PAW files. A threshold shift is the vacuum step of a blank, which is the same stack with a layer of HfO₂, less this stack's.", "check_against_measurements": "This method missed its check: for six elements, differences between mean shifts were 0.32 V off, where 0.25 was allowed and predicting no change gives 0.44. That supports a large change's direction, and not its size. The other quantities are unchecked. No measured shift was compared for Ce. No measured shift was compared for Ge.", "limits": "There is no silicon channel, gate metal or fixed charge, and the layer was put at the interface by hand. The potentials have no explicit long-range electrostatics. PET-MAD's energies favour large dipoles more than r²SCAN's do, so it probably exaggerates differences between layers. The slab's free faces can set its gap. The melt's height is fixed by an assumed volume for each oxide, which the added thickness mostly repeats.", "note": "This is one small glass. Its step scatters from glass to glass by 0.6 to 1.2 V, depending on the layer, so only the mean of many is a prediction. A state's shares are as the DFT code divides it among the atoms, and another division would give other shares.", "zero_of_the_shifts": "The blank only adds HfO₂ to HfO₂, which should shift nothing, yet its vacuum step lies 0.26 ± 0.05 V from that of the stack with no layer, for an unknown cause. So the zero of these shifts is unsure by about that much, and those from the blank were mostly more negative than the measured ones.", "threshold_shift_of_all_cells_V": {"mean": -0.392, "standard_error": 0.061, "cells": 122, "mean_from_the_stack_with_no_layer": -0.126}, "r2SCAN": {"vacuum_step_hafnia_less_silica_eV": -0.649, "slab_gap_eV": 0.965, "highest_filled_state_shares": {"O": 0.95, "Si": 0.0, "Hf": 0.05, "Ge": 0.0, "Ce": 0.0}, "lowest_empty_state_shares": {"O": 0.03, "Si": 0.0, "Hf": 0.0, "Ge": 0.0, "Ce": 0.97}, "threshold_shift_V": -1.028, "largest_force_left_eV_per_angstrom": 0.085, "dopants": {"Ce": {"effective_coordination_number": 5.02, "oxygen_bond_angstrom": 2.214, "share_of_its_oxygens_on_Si": 0.37, "share_of_its_oxygens_on_Hf": 0.63}, "Ge": {"effective_coordination_number": 4.16, "oxygen_bond_angstrom": 1.767, "share_of_its_oxygens_on_Si": 0.5, "share_of_its_oxygens_on_Hf": 0.21}}, "Si_O_Si_bridges": 40, "oxygens_on_one_Si": 16, "O_O_bonds": 0}, "structure_from_the_learned_potentials": {"cell_angstrom": [10.5, 10.5, 29.0], "elements": "O O O O Si O O Si Si Si O O Si O O O O Si Si O O O O O Si Si O Si O O O O O Si Si Si O Si Si Si Si O O O O O O Si O O O O O O O O O O Si Si Si O O Si O O Si O O O Si O O O Hf O O Hf O O O Hf O O Hf O Hf Hf O O O O Hf Hf Hf O O O Hf Hf O O O O O O O Hf Hf Hf Hf O O Hf Hf O O O O Hf O O Hf Hf O Hf O Hf O O O Hf O O O O O O Hf O O O O O O Ge O O Ce Ce O Ge O O O Ge O O Ge Ce O O O O O O O Ce", "tags": "010010111110011101101110100110101000000001110010011010100001000001101110212112121222212221121112211222222211111112221111121121121212121222221211111111111111111111111111", "positions_angstrom": [[6.782, 2.084, 7.26], [6.439, 1.8, 13.862], [2.41, 1.189, 8.057], [6.141, 0.869, 5.02], [0.908, 1.352, 15.176], [6.708, 7.78, 6.289], [5.634, 6.666, 12.187], [0.677, 0.855, 12.159], [10.332, 5.111, 9.559], [8.746, 9.291, 11.952], [5.15, 10.191, 13.945], [4.824, 8.987, 5.141], [7.979, 6.825, 6.707], [5.094, 2.312, 11.781], [7.123, 6.793, 10.046], [10.09, 5.005, 13.665], [10.348, 5.186, 7.942], [2.47, 0.374, 9.502], [8.524, 7.452, 9.637], [9.706, 1.882, 7.663], [1.498, 0.6, 10.797], [6.424, 4.312, 13.793], [9.757, 6.524, 10.11], [5.014, 4.557, 7.457], [4.814, 2.083, 10.201], [10.426, 5.354, 6.327], [1.465, 5.712, 5.875], [9.874, 4.081, 15.044], [2.203, 9.341, 9.055], [2.702, 5.34, 8.153], [9.218, 3.944, 9.861], [10.083, 3.88, 5.77], [0.18, 2.43, 11.951], [9.359, 0.531, 8.497], [7.016, 2.098, 5.647], [4.957, 0.007, 5.748], [5.346, 5.989, 5.199], [6.513, 0.741, 8.117], [1.21, 9.049, 7.781], [5.143, 7.518, 5.808], [9.977, 2.309, 6.116], [8.699, 8.888, 10.37], [4.136, 5.873, 14.286], [2.844, 3.107, 13.168], [9.336, 6.486, 5.831], [7.905, 10.429, 8.136], [3.871, 0.779, 10.13], [2.366, 6.455, 7.026], [0.948, 1.643, 5.781], [10.102, 0.527, 15.635], [6.158, 1.436, 9.537], [7.331, 5.355, 6.896], [7.42, 4.327, 18.059], [8.602, 1.874, 5.307], [4.116, 3.416, 9.547], [1.222, 7.476, 7.571], [6.362, 3.542, 5.247], [3.753, 7.246, 6.672], [2.174, 0.802, 6.461], [6.023, 5.918, 10.809], [5.979, 4.816, 6.177], [10.334, 9.829, 8.056], [5.356, 10.391, 7.346], [4.13, 4.898, 8.774], [1.809, 9.721, 6.433], [4.715, 5.957, 9.822], [6.693, 0.149, 13.702], [3.577, 0.885, 5.641], [9.345, 1.056, 10.019], [8.057, 2.45, 12.088], [8.966, 9.84, 15.813], [8.545, 7.534, 8.027], [7.585, 5.636, 22.153], [0.677, 4.536, 18.271], [2.334, 6.755, 22.45], [2.368, 9.582, 20.074], [2.358, 7.066, 20.278], [9.336, 1.503, 22.451], [9.978, 10.299, 12.306], [7.583, 8.162, 21.961], [8.417, 9.906, 17.312], [4.084, 4.171, 23.55], [4.075, 2.914, 21.967], [5.834, 8.127, 23.913], [2.333, 1.506, 22.451], [7.498, 7.017, 18.305], [5.836, 6.753, 22.445], [4.083, 9.42, 23.548], [2.336, 5.321, 23.98], [2.226, 1.044, 16.067], [9.581, 8.376, 15.493], [0.581, 8.161, 21.964], [7.615, 8.267, 19.877], [2.296, 0.55, 18.596], [4.054, 3.222, 19.89], [5.837, 5.319, 23.973], [0.582, 2.912, 21.968], [6.067, 9.532, 19.57], [5.606, 0.678, 18.406], [5.835, 1.504, 22.45], [9.335, 2.876, 23.921], [2.331, 8.128, 23.919], [5.834, 0.068, 23.976], [2.335, 0.07, 23.977], [4.083, 0.389, 22.157], [7.583, 2.912, 21.965], [9.27, 4.248, 19.953], [9.044, 6.852, 14.412], [7.557, 3.107, 19.823], [0.581, 3.202, 19.848], [4.112, 8.453, 19.76], [2.318, 4.325, 20.123], [9.619, 5.41, 15.986], [0.584, 9.417, 23.548], [7.585, 9.416, 23.546], [9.335, 0.066, 23.978], [0.63, 9.862, 18.303], [9.226, 9.544, 19.947], [5.839, 7.054, 20.325], [9.456, 0.553, 18.624], [9.374, 7.038, 20.29], [7.585, 0.387, 22.159], [2.362, 5.762, 18.564], [5.799, 5.742, 18.586], [9.333, 8.125, 23.916], [0.632, 8.43, 19.815], [2.283, 1.764, 20.299], [7.586, 4.17, 23.546], [3.968, 1.889, 18.391], [9.333, 5.319, 23.975], [1.132, 4.783, 10.474], [0.585, 4.168, 23.552], [4.138, 7.059, 18.356], [5.833, 2.879, 23.918], [6.512, 4.417, 11.105], [0.585, 0.385, 22.158], [0.586, 5.634, 22.159], [2.333, 2.878, 23.923], [9.336, 6.753, 22.446], [4.076, 8.164, 21.963], [9.3, 1.755, 20.321], [4.083, 5.638, 22.158], [7.748, 10.174, 14.817], [5.664, 5.344, 16.468], [5.66, 1.209, 16.401], [4.01, 5.053, 15.894], [2.504, 5.569, 16.478], [4.085, 4.553, 18.351], [1.646, 4.401, 12.545], [6.702, 3.133, 16.174], [4.346, 3.324, 15.53], [9.244, 2.571, 10.873], [0.7, 7.108, 18.302], [8.582, 3.15, 15.254], [7.347, 10.06, 12.321], [6.502, 3.152, 12.442], [5.793, 1.753, 20.244], [1.407, 0.858, 13.634], [5.804, 5.988, 13.784], [4.056, 1.379, 14.677], [5.878, 4.316, 20.091], [7.118, 6.8, 14.574], [0.544, 1.854, 18.339], [0.614, 2.99, 15.056], [7.56, 1.709, 18.292], [3.987, 9.883, 18.205], [9.029, 7.92, 12.756], [9.418, 5.765, 18.3]]}, "structure_after_r2SCAN": {"cell_angstrom": [10.5, 10.5, 29.0], "elements": "O O O O Si O O Si Si Si O O Si O O O O Si Si O O O O O Si Si O Si O O O O O Si Si Si O Si Si Si Si O O O O O O Si O O O O O O O O O O Si Si Si O O Si O O Si O O O Si O O O Hf O O Hf O O O Hf O O Hf O Hf Hf O O O O Hf Hf Hf O O O Hf Hf O O O O O O O Hf Hf Hf Hf O O Hf Hf O O O O Hf O O Hf Hf O Hf O Hf O O O Hf O O O O O O Hf O O O O O O Ge O O Ce Ce O Ge O O O Ge O O Ge Ce O O O O O O O Ce", "tags": "010010111110011101101110100110101000000001110010011010100001000001101110212112121222212221121112211222222211111112221111121121121212121222221211111111111111111111111111", "positions_angstrom": [[6.782, 2.084, 7.26], [6.322, 1.837, 13.796], [2.41, 1.189, 8.057], [6.141, 0.869, 5.02], [0.704, 1.359, 15.113], [6.708, 7.78, 6.289], [5.528, 6.693, 12.162], [0.59, 0.865, 12.121], [10.312, 5.136, 9.558], [8.632, 9.357, 11.888], [4.981, 10.247, 13.782], [4.824, 8.987, 5.141], [7.979, 6.825, 6.707], [5.038, 2.376, 11.734], [7.125, 6.837, 10.078], [9.944, 4.987, 13.511], [10.348, 5.186, 7.942], [2.444, 0.372, 9.506], [8.52, 7.48, 9.636], [9.706, 1.882, 7.663], [1.445, 0.574, 10.788], [6.28, 4.355, 13.77], [9.77, 6.563, 10.101], [5.014, 4.557, 7.457], [4.776, 2.092, 10.173], [10.426, 5.354, 6.327], [1.465, 5.712, 5.875], [9.694, 4.089, 14.901], [2.204, 9.338, 9.051], [2.702, 5.34, 8.153], [9.186, 3.988, 9.863], [10.083, 3.88, 5.77], [0.13, 2.452, 11.913], [9.359, 0.531, 8.497], [7.016, 2.098, 5.647], [4.957, 0.007, 5.748], [5.346, 5.989, 5.199], [6.513, 0.741, 8.117], [1.21, 9.049, 7.781], [5.143, 7.518, 5.808], [9.977, 2.309, 6.116], [8.677, 8.943, 10.312], [3.888, 5.832, 14.109], [2.747, 3.038, 13.031], [9.336, 6.486, 5.831], [7.905, 10.429, 8.136], [3.83, 0.786, 10.148], [2.366, 6.455, 7.026], [0.948, 1.643, 5.781], [9.878, 0.541, 15.527], [6.123, 1.437, 9.525], [7.331, 5.355, 6.896], [7.154, 4.494, 17.83], [8.602, 1.874, 5.307], [4.078, 3.413, 9.509], [1.222, 7.476, 7.571], [6.362, 3.542, 5.247], [3.753, 7.246, 6.672], [2.174, 0.802, 6.461], [6.002, 5.962, 10.806], [5.979, 4.816, 6.177], [10.334, 9.829, 8.056], [5.356, 10.391, 7.346], [4.13, 4.898, 8.774], [1.809, 9.721, 6.433], [4.722, 5.979, 9.784], [6.535, 0.192, 13.581], [3.577, 0.885, 5.641], [9.313, 1.091, 10.007], [8.004, 2.492, 12.08], [8.732, 9.853, 15.736], [8.545, 7.534, 8.027], [7.329, 5.847, 21.93], [0.422, 4.72, 18.072], [2.077, 6.966, 22.227], [2.116, 9.774, 19.853], [2.113, 7.264, 20.053], [9.079, 1.715, 22.228], [9.862, 10.35, 12.282], [7.327, 8.374, 21.738], [8.132, 10.001, 17.211], [3.827, 4.383, 23.327], [3.819, 3.126, 21.744], [5.578, 8.339, 23.69], [2.077, 1.718, 22.228], [7.232, 7.192, 18.089], [5.579, 6.965, 22.222], [3.826, 9.632, 23.325], [2.08, 5.532, 23.756], [1.995, 1.074, 16.042], [9.344, 8.375, 15.474], [0.324, 8.373, 21.74], [7.374, 8.463, 19.663], [2.048, 0.729, 18.373], [3.798, 3.414, 19.657], [5.58, 5.531, 23.75], [0.325, 3.124, 21.746], [5.811, 9.718, 19.408], [5.363, 0.828, 18.251], [5.578, 1.716, 22.226], [9.078, 3.088, 23.698], [2.075, 8.34, 23.696], [5.577, 0.28, 23.753], [2.078, 0.282, 23.754], [3.827, 0.601, 21.934], [7.327, 3.123, 21.742], [9.002, 4.446, 19.73], [8.865, 6.89, 14.312], [7.3, 3.304, 19.619], [0.336, 3.393, 19.629], [3.848, 8.626, 19.554], [2.088, 4.536, 19.89], [9.403, 5.423, 15.813], [0.327, 9.628, 23.325], [7.328, 9.628, 23.323], [9.078, 0.278, 23.755], [0.362, 10.048, 18.108], [8.978, 9.752, 19.783], [5.583, 7.245, 20.093], [9.201, 0.737, 18.442], [9.114, 7.237, 20.054], [7.328, 0.598, 21.936], [2.087, 5.953, 18.339], [5.539, 5.953, 18.366], [9.077, 8.337, 23.693], [0.38, 8.621, 19.607], [2.031, 1.98, 20.059], [7.329, 4.382, 23.323], [3.749, 2.058, 18.173], [9.077, 5.531, 23.752], [1.107, 4.792, 10.481], [0.328, 4.38, 23.329], [3.878, 7.233, 18.132], [5.577, 3.091, 23.694], [6.509, 4.468, 11.104], [0.328, 0.597, 21.935], [0.33, 5.846, 21.936], [2.076, 3.09, 23.7], [9.08, 6.964, 22.223], [3.819, 8.376, 21.74], [9.039, 1.963, 20.094], [3.827, 5.849, 21.935], [7.548, 10.142, 14.695], [5.419, 5.508, 16.216], [5.448, 1.275, 16.22], [3.736, 5.097, 15.791], [2.202, 5.693, 16.235], [3.834, 4.713, 18.046], [1.546, 4.384, 12.552], [6.513, 3.266, 16.037], [4.106, 3.376, 15.427], [9.178, 2.604, 10.856], [0.458, 7.296, 18.092], [8.413, 3.152, 15.122], [7.223, 10.13, 12.202], [6.438, 3.196, 12.419], [5.551, 1.953, 20.033], [1.288, 0.853, 13.613], [5.604, 6.023, 13.776], [3.889, 1.391, 14.627], [5.607, 4.522, 19.852], [6.954, 6.869, 14.484], [0.275, 2.041, 18.118], [0.45, 3.005, 14.941], [7.299, 1.901, 18.065], [3.751, 10.053, 18.0], [8.891, 7.975, 12.68], [9.156, 5.953, 18.103]]}, "run_times": ["melt and quench of 2 cells with the learned potential PET-MAD, 64 runs (168 atoms): 2,917 to 5,629 s each on 4 vCPUs (AMD EPYC, Intel Xeon).", "r²SCAN relaxation, 128 runs (168 atoms): 474 to 12,619 s each on 16 vCPUs (AMD EPYC, Intel Xeon).", "HSE06 single point, 4 runs (168 atoms): 518 to 1,249 s each on 16 vCPUs (AMD EPYC, Intel Xeon)."]}